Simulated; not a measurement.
{"material": "ZrC on GaN(10-10)", "family": "contacts to nitride semiconductors", "design": {"semiconductor": "GaN", "face": "(10-10)", "contact": "ZrC"}, "name": "ZrC on GaN(10-10)", "semiconductor": "GaN", "semiconductor_face": "(10-10)", "contact": "ZrC", "contact_structure": "rock salt", "contact_space_group": "Fm-3m", "spin": "none, so any magnetic order is left out", "terminating_element": null, "segregated_element": null, "method": "Periodic cells of alternating semiconductor and contact, each with two interfaces and its own orientation of the contact, which takes the strain. The learned potential PET-MAD chose each cell's endings and arrangement. Our DFT code then relaxed all but the semiconductor's middle in r²SCAN (PAW, 480 eV). A barrier joins r²SCAN's Fermi level to the bulk's HSE06 band edges through the electrostatic potential in that middle, with spin–orbit coupling in the valence edge. It and the interface energy are means of the cell's two interfaces. The interface energy is against the bulk semiconductor and the strained contact, whose strain energy is the learned potential's, at the chemical potentials given, which are in the middle of any range that is left free, and against the pure element for any added atoms. That with no reservoir has each cell at the potentials that favour it least, of those that the two crystals allow. A relaxation has settled once its forces are under 0.12 eV/Å and the next step promises under 0.03 eV, or once they are under 0.35 eV/Å and two steps have gained under 0.03 eV.", "check_against_measurements": {"summary": "This method failed its comparison with measurements on such contacts. Against published electron barriers of 13 contacts on GaN and AlN, it was 1.16 eV off (root mean square), though studies of n-type and p-type layers differ by more than that among themselves. Within one study, the difference between two contacts was 1.00 eV off, which is worse than the 0.42 eV of predicting none. AlGaN₂, BN, most compounds and interface energies are unchecked. That comparison came before the search was made to favour stoichiometric faces, and a rerun of most of its cases was still worse than predicting none. The calculated gaps of GaN and AlN are 3.15 and 5.61 eV, against a measured 3.43 (Liu et al., MRS Proceedings) and 6.02 (Physical Review B 82, 075208, 2010). So these values are this method's, and aren't known to be a real contact's.", "properties": {}}, "notes": ["with one cell, the barrier is that of the arrangement found, and another search could give a different one", "every interface is clean and at 0 K; the search lets the outer 3 to 4 Å of each crystal mix, which for a reactive metal can take up most or all of the contact, as that may be only 11 Å thick", "the search is short and can miss the lowest arrangement, and the barriers have no image lowering or band bending", "the k-mesh is shifted to leave out the zone's centre, so states at a band's very edge aren't sampled; a negative barrier means that the Fermi level lies in the band, and its size is rough", "VASP supplied the band edges' small steps from the k-mesh to the true extrema, and the spin–orbit shift", "in choosing the cells, any more or less N than a stoichiometric face has was priced at whichever end of the semiconductor's range of chemical potentials favours it least"], "electron_barrier_eV": 0.9, "hole_barrier_eV": 2.26, "hse06_band_gap_eV": 3.15, "interface_energy_J_per_m2": 1.11, "interface_energy_with_no_reservoir_J_per_m2": 2.22, "values_are": "means over the cells", "cells_without_a_result": 0, "barrier_standard_error_eV": 0.27, "barrier_standard_error_is": "from the 0.27 eV by which such a contact's cells usually scatter", "chemical_potentials_against_the_elements_eV": {"Ga": -0.65, "N": -0.65, "Zr": -1.07, "C": -1.07}, "cells": [{"contact_face": "(100)", "contact_strains_percent": [3.9, -4.3], "area_angstrom2": 66.2, "formula": "C28Ga68N69Zr36", "electron_barrier_eV": 0.9, "hole_barrier_eV": 2.26, "interface_energy_J_per_m2": 1.11, "rough_electron_barriers_at_the_semiconductors_upper_and_lower_faces_from_the_field_in_its_middle_eV": [1.05, 0.75], "k_mesh": [4, 4, 1], "largest_force_eV_per_angstrom": 0.105, "relaxation_settled": true, "thickest_mixed_layer_angstrom": 0.6, "contact_atoms": 64, "contact_atoms_over_3.6_angstrom_from_the_semiconductors": 37, "structure_from_the_learned_potential": {"lattice_angstrom": [[6.377, 0.0, 0.0], [0.0, 10.388, 0.0], [-1.613, -1.365, 37.672]], "species": ["Zr", "Zr", "Zr", "Zr", "C", "C", "C", "C", "Zr", "Zr", "C", "C", "N", "Zr", "Zr", "C", "Zr", "Zr", "C", "C", "Zr", "Zr", "Ga", "Ga", "N", "N", "N", "N", "Ga", "Ga", "N", "N", "Ga", "Ga", "N", "N", "Ga", "Ga", "Ga", "Ga", "N", "N", "Ga", "Ga", "N", "N", "N", "N", "N", "N", "Ga", "Ga", "Ga", "Ga", "Ga", "N", "Ga", "N", "Ga", "N", "Ga", "N", "Ga", "N", "Ga", "N", "Ga", "N", "Ga", "N", "Ga", "N", "Ga", "N", "Ga", "N", "Ga", "N", "Ga", "N", "Ga", "N", "Ga", "N", "Ga", "N", "Ga", "N", "Ga", "N", "Ga", "N", "Ga", "N", "Ga", "N", "Ga", "N", "Ga", "N", "Ga", "N", "Ga", "N", "Ga", "N", "Ga", "N", "Ga", "N", "Ga", "N", "Ga", "N", "Ga", "N", "Ga", "N", "Ga", "Ga", "Ga", "Ga", "N", "N", "N", "N", "N", "N", "Ga", "Ga", "N", "Ga", "N", "Ga", "Ga", "Ga", "Ga", "Ga", "N", "N", "N", "N", "N", "N", "Ga", "Ga", "N", "Ga", "N", "Ga", "Ga", "Ga", "Ga", "N", "Ga", "N", "Zr", "Zr", "C", "Zr", "Zr", "Zr", "Zr", "N", "N", "C", "C", "Zr", "C", "C", "C", "C", "Zr", "Zr", "Zr", "Zr", "Zr", "Zr", "Zr", "Zr", "Zr", "Zr", "Zr", "C", "C", "C", "C", "C", "C", "Zr", "Zr", "Zr", "Zr", "Zr", "Zr", "C", "C", "C", "C", "C", "C"], "cartesian_positions_angstrom": [[4.802, 2.324, -14.694], [1.614, 2.321, -14.674], [1.614, 9.2, -14.645], [4.802, 9.196, -14.645], [3.211, 0.528, -14.583], [0.016, 0.527, -14.582], [3.211, 4.032, -14.489], [0.018, 4.033, -14.489], [4.804, 5.753, -14.497], [1.616, 5.746, -14.494], [3.208, 7.512, -14.322], [0.022, 7.511, -14.326], [4.803, 2.241, -12.509], [3.228, 0.786, -12.421], [-0.004, 0.785, -12.42], [1.614, 2.214, -12.385], [3.22, 3.878, -12.199], [0.01, 3.879, -12.2], [4.805, 5.729, -12.076], [1.616, 5.715, -12.073], [0.03, 7.312, -12.037], [3.214, 7.313, -12.036], [1.6, 10.209, -10.246], [4.788, 10.19, -10.241], [1.59, 8.235, -10.178], [4.778, 8.228, -10.176], [4.778, 3.406, -10.082], [1.59, 3.42, -10.048], [4.786, 5.304, -9.987], [1.597, 5.311, -9.985], [0.004, 0.602, -9.323], [3.19, 0.601, -9.322], [3.186, 2.606, -9.257], [6.372, 2.607, -9.256], [3.192, 5.876, -9.096], [0.0, 5.876, -9.095], [6.372, 7.786, -9.096], [3.185, 7.786, -9.096], [0.002, 10.417, -7.397], [3.189, 10.417, -7.397], [3.189, 3.2, -7.38], [6.374, 3.2, -7.38], [0.001, 5.151, -7.296], [3.19, 5.151, -7.296], [-0.0, 8.464, -7.326], [3.188, 8.464, -7.326], [4.783, 0.64, -6.473], [1.594, 0.641, -6.472], [1.595, 5.831, -6.417], [4.783, 5.831, -6.417], [1.594, 2.591, -6.448], [4.782, 2.59, -6.446], [4.782, 7.793, -6.412], [1.594, 7.793, -6.412], [4.783, 0.007, -4.607], [4.782, 8.437, -4.595], [4.783, 5.187, -4.578], [4.782, 3.232, -4.609], [1.595, 0.007, -4.607], [1.594, 8.437, -4.595], [1.595, 5.187, -4.578], [1.594, 3.232, -4.611], [3.188, 7.792, -3.682], [3.188, 5.836, -3.682], [3.188, 2.599, -3.682], [3.188, 0.642, -3.682], [6.377, 7.792, -3.682], [6.377, 5.836, -3.682], [6.377, 2.599, -3.682], [6.377, 0.642, -3.682], [6.377, 0.002, -1.841], [6.377, 8.433, -1.841], [6.377, 5.196, -1.841], [6.377, 3.239, -1.841], [3.188, 0.002, -1.841], [3.188, 8.433, -1.841], [3.188, 5.196, -1.841], [3.188, 3.239, -1.841], [4.783, 7.792, -0.92], [4.783, 5.836, -0.92], [4.783, 2.599, -0.92], [4.783, 0.642, -0.92], [1.594, 7.792, -0.92], [1.594, 5.836, -0.92], [1.594, 2.599, -0.92], [1.594, 0.642, -0.92], [1.594, 0.002, 0.92], [1.594, 8.433, 0.92], [1.594, 5.196, 0.92], [1.594, 3.239, 0.92], [4.783, 0.002, 0.92], [4.783, 8.433, 0.92], [4.783, 5.196, 0.92], [4.783, 3.239, 0.92], [6.377, 7.792, 1.841], [6.377, 5.836, 1.841], [6.377, 2.599, 1.841], [6.377, 0.642, 1.841], [3.188, 7.792, 1.841], [3.188, 5.836, 1.841], [3.188, 2.599, 1.841], [3.188, 0.642, 1.841], [3.188, 0.002, 3.682], [3.188, 8.433, 3.682], [3.188, 5.196, 3.682], [3.188, 3.239, 3.682], [6.377, 0.002, 3.682], [6.377, 8.433, 3.682], [6.377, 5.196, 3.682], [6.377, 3.239, 3.682], [1.595, 7.798, 4.598], [1.594, 5.842, 4.584], [1.595, 2.596, 4.594], [1.594, 0.64, 4.614], [4.783, 7.798, 4.597], [4.782, 5.841, 4.584], [4.783, 2.596, 4.593], [4.782, 0.64, 4.612], [1.595, 5.197, 6.4], [4.783, 5.198, 6.401], [4.783, 10.389, 6.448], [1.595, 10.39, 6.45], [4.783, 8.436, 6.449], [1.595, 8.437, 6.45], [4.783, 3.238, 6.444], [1.595, 3.237, 6.447], [0.001, 5.845, 7.301], [3.187, 5.844, 7.303], [3.191, 2.584, 7.349], [-0.0, 2.584, 7.349], [3.19, 0.635, 7.386], [0.0, 7.806, 7.361], [6.376, 0.636, 7.385], [3.19, 7.805, 7.361], [6.376, 5.184, 9.1], [3.189, 5.184, 9.103], [-0.004, 10.414, 9.236], [3.192, 10.414, 9.237], [3.193, 8.454, 9.227], [6.375, 8.454, 9.228], [3.196, 3.224, 9.208], [6.37, 3.224, 9.208], [4.783, 5.85, 9.961], [1.593, 5.875, 9.978], [4.784, 7.77, 10.122], [1.596, 7.792, 10.118], [1.594, 0.668, 10.181], [4.784, 2.643, 10.214], [4.782, 0.642, 10.206], [1.596, 2.647, 10.177], [1.583, 4.954, 11.656], [4.792, 5.072, 11.722], [1.592, 10.243, 11.998], [1.601, 8.279, 11.999], [4.784, 10.165, 12.022], [4.786, 8.125, 12.045], [0.064, 7.66, 13.336], [3.131, 7.653, 13.336], [1.596, 5.929, 13.617], [0.034, 4.23, 13.865], [3.148, 4.23, 13.866], [3.187, 1.226, 13.865], [6.372, 1.225, 13.867], [4.781, 2.675, 13.909], [1.591, 2.7, 13.93], [3.197, 7.867, 15.826], [6.364, 7.866, 15.826], [1.592, 6.145, 16.003], [3.185, 0.906, 16.026], [6.376, 0.906, 16.03], [3.198, 4.407, 16.078], [6.363, 4.407, 16.08], [4.781, 9.548, 16.099], [1.592, 9.552, 16.093], [4.781, 6.153, 16.138], [4.782, 2.688, 16.212], [1.593, 2.674, 16.223], [6.375, 0.92, 18.426], [6.385, 7.838, 18.411], [6.383, 4.414, 18.456], [3.189, 0.92, 18.423], [3.18, 7.838, 18.411], [3.183, 4.414, 18.455], [4.783, 2.664, 18.465], [4.782, 9.556, 18.347], [4.782, 6.136, 18.404], [1.593, 2.666, 18.47], [1.593, 9.555, 18.345], [1.594, 6.136, 18.412], [4.783, 9.578, 20.724], [4.785, 6.1, 20.779], [4.784, 2.689, 20.771], [1.595, 9.579, 20.725], [1.596, 6.101, 20.772], [1.595, 2.689, 20.773], [3.189, 0.919, 20.716], [3.19, 7.829, 20.776], [3.19, 4.411, 20.82], [6.377, 0.918, 20.737], [6.378, 7.831, 20.778], [6.378, 4.41, 20.823]]}, "structure_relaxed_in_r2scan": {"lattice_angstrom": [[6.377, 0.0, 0.0], [0.0, 10.388, 0.0], [-1.614, -1.339, 37.7]], "species": ["Zr", "Zr", "Zr", "Zr", "C", "C", "C", "C", "Zr", "Zr", "C", "C", "N", "Zr", "Zr", "C", "Zr", "Zr", "C", "C", "Zr", "Zr", "Ga", "Ga", "N", "N", "N", "N", "Ga", "Ga", "N", "N", "Ga", "Ga", "N", "N", "Ga", "Ga", "Ga", "Ga", "N", "N", "Ga", "Ga", "N", "N", "N", "N", "N", "N", "Ga", "Ga", "Ga", "Ga", "Ga", "N", "Ga", "N", "Ga", "N", "Ga", "N", "Ga", "N", "Ga", "N", "Ga", "N", "Ga", "N", "Ga", "N", "Ga", "N", "Ga", "N", "Ga", "N", "Ga", "N", "Ga", "N", "Ga", "N", "Ga", "N", "Ga", "N", "Ga", "N", "Ga", "N", "Ga", "N", "Ga", "N", "Ga", "N", "Ga", "N", "Ga", "N", "Ga", "N", "Ga", "N", "Ga", "N", "Ga", "N", "Ga", "N", "Ga", "N", "Ga", "N", "Ga", "N", "Ga", "Ga", "Ga", "Ga", "N", "N", "N", "N", "N", "N", "Ga", "Ga", "N", "Ga", "N", "Ga", "Ga", "Ga", "Ga", "Ga", "N", "N", "N", "N", "N", "N", "Ga", "Ga", "N", "Ga", "N", "Ga", "Ga", "Ga", "Ga", "N", "Ga", "N", "Zr", "Zr", "C", "Zr", "Zr", "Zr", "Zr", "N", "N", "C", "C", "Zr", "C", "C", "C", "C", "Zr", "Zr", "Zr", "Zr", "Zr", "Zr", "Zr", "Zr", "Zr", "Zr", "Zr", "C", "C", "C", "C", "C", "C", "Zr", "Zr", "Zr", "Zr", "Zr", "Zr", "C", "C", "C", "C", "C", "C"], "cartesian_positions_angstrom": [[4.802, 2.324, -14.678], [1.614, 2.326, -14.674], [1.614, 9.194, -14.635], [4.802, 9.194, -14.635], [3.213, 0.536, -14.566], [0.015, 0.533, -14.563], [3.211, 4.025, -14.506], [0.018, 4.027, -14.504], [4.803, 5.742, -14.521], [1.614, 5.741, -14.522], [3.208, 7.48, -14.381], [0.022, 7.479, -14.386], [4.803, 2.25, -12.498], [3.217, 0.794, -12.394], [0.004, 0.793, -12.393], [1.614, 2.257, -12.429], [3.219, 3.881, -12.212], [0.011, 3.88, -12.21], [4.802, 5.752, -12.087], [1.614, 5.728, -12.089], [0.026, 7.307, -12.068], [3.206, 7.307, -12.065], [1.602, 10.219, -10.24], [4.788, 10.203, -10.224], [1.594, 8.249, -10.175], [4.782, 8.245, -10.173], [4.777, 3.392, -10.08], [1.588, 3.399, -10.034], [4.787, 5.294, -10.004], [1.599, 5.294, -10.003], [0.004, 0.608, -9.308], [3.194, 0.609, -9.306], [3.187, 2.617, -9.249], [6.369, 2.616, -9.249], [3.193, 5.881, -9.106], [0.002, 5.881, -9.107], [6.378, 7.797, -9.111], [3.186, 7.797, -9.11], [0.001, 10.415, -7.399], [3.19, 10.415, -7.398], [3.19, 3.213, -7.362], [6.372, 3.212, -7.362], [0.001, 5.161, -7.309], [3.19, 5.161, -7.308], [-0.0, 8.465, -7.323], [3.188, 8.465, -7.322], [4.784, 0.643, -6.468], [1.595, 0.644, -6.47], [1.595, 5.836, -6.418], [4.784, 5.837, -6.418], [1.593, 2.596, -6.448], [4.781, 2.594, -6.444], [4.783, 7.796, -6.416], [1.594, 7.795, -6.416], [4.783, 0.006, -4.608], [4.783, 8.438, -4.593], [4.783, 5.189, -4.583], [4.782, 3.235, -4.602], [1.594, 0.007, -4.609], [1.594, 8.439, -4.594], [1.594, 5.189, -4.583], [1.594, 3.235, -4.604], [3.188, 7.792, -3.682], [3.188, 5.836, -3.682], [3.188, 2.599, -3.682], [3.188, 0.642, -3.682], [6.377, 7.792, -3.682], [6.377, 5.836, -3.682], [6.377, 2.599, -3.682], [6.377, 0.642, -3.682], [6.377, 0.002, -1.841], [6.377, 8.433, -1.841], [6.377, 5.196, -1.841], [6.377, 3.239, -1.841], [3.188, 0.002, -1.841], [3.188, 8.433, -1.841], [3.188, 5.196, -1.841], [3.188, 3.239, -1.841], [4.783, 7.792, -0.92], [4.783, 5.836, -0.92], [4.783, 2.599, -0.92], [4.783, 0.642, -0.92], [1.594, 7.792, -0.92], [1.594, 5.836, -0.92], [1.594, 2.599, -0.92], [1.594, 0.642, -0.92], [1.594, 0.002, 0.92], [1.594, 8.433, 0.92], [1.594, 5.196, 0.92], [1.594, 3.239, 0.92], [4.783, 0.002, 0.92], [4.783, 8.433, 0.92], [4.783, 5.196, 0.92], [4.783, 3.239, 0.92], [6.377, 7.792, 1.841], [6.377, 5.836, 1.841], [6.377, 2.599, 1.841], [6.377, 0.642, 1.841], [3.188, 7.792, 1.841], [3.188, 5.836, 1.841], [3.188, 2.599, 1.841], [3.188, 0.642, 1.841], [3.188, 0.002, 3.682], [3.188, 8.433, 3.682], [3.188, 5.196, 3.682], [3.188, 3.239, 3.682], [6.377, 0.002, 3.682], [6.377, 8.433, 3.682], [6.377, 5.196, 3.682], [6.377, 3.239, 3.682], [1.594, 7.795, 4.601], [1.594, 5.84, 4.58], [1.594, 2.592, 4.596], [1.594, 0.637, 4.608], [4.782, 7.794, 4.599], [4.782, 5.839, 4.58], [4.782, 2.592, 4.595], [4.782, 0.637, 4.606], [1.594, 5.19, 6.403], [4.782, 5.191, 6.404], [4.782, 10.383, 6.45], [1.594, 10.384, 6.454], [4.782, 8.431, 6.444], [1.594, 8.432, 6.448], [4.782, 3.233, 6.435], [1.593, 3.232, 6.436], [0.0, 5.841, 7.296], [3.187, 5.84, 7.298], [3.189, 2.574, 7.348], [-0.003, 2.574, 7.348], [3.19, 0.627, 7.377], [-0.002, 7.799, 7.364], [6.374, 0.627, 7.377], [3.19, 7.798, 7.364], [6.374, 5.17, 9.101], [3.189, 5.169, 9.105], [-0.006, 10.41, 9.244], [3.193, 10.41, 9.245], [3.194, 8.444, 9.221], [6.37, 8.445, 9.221], [3.191, 3.216, 9.184], [6.369, 3.216, 9.184], [4.782, 5.832, 9.969], [1.593, 5.856, 9.977], [4.782, 7.748, 10.118], [1.594, 7.776, 10.097], [1.593, 0.659, 10.165], [4.779, 2.617, 10.208], [4.782, 0.612, 10.202], [1.592, 2.639, 10.156], [1.574, 4.945, 11.658], [4.797, 4.981, 11.696], [1.593, 10.252, 12.022], [1.594, 8.284, 11.971], [4.784, 10.163, 12.072], [4.783, 8.113, 12.046], [0.066, 7.731, 13.313], [3.124, 7.741, 13.314], [1.6, 5.985, 13.616], [0.036, 4.252, 13.865], [3.154, 4.251, 13.86], [3.189, 1.221, 13.889], [6.38, 1.221, 13.89], [4.785, 2.653, 13.942], [1.596, 2.686, 13.961], [3.201, 7.875, 15.902], [6.367, 7.875, 15.902], [1.596, 6.164, 15.999], [3.19, 0.93, 16.068], [6.377, 0.928, 16.07], [3.197, 4.423, 16.076], [6.37, 4.423, 16.079], [4.783, 9.555, 16.13], [1.595, 9.564, 16.107], [4.784, 6.168, 16.151], [4.783, 2.7, 16.214], [1.596, 2.687, 16.226], [6.378, 0.931, 18.445], [6.387, 7.851, 18.438], [6.384, 4.432, 18.469], [3.188, 0.93, 18.444], [3.179, 7.852, 18.439], [3.183, 4.433, 18.469], [4.784, 2.68, 18.467], [4.783, 9.578, 18.379], [4.783, 6.148, 18.401], [1.594, 2.68, 18.466], [1.595, 9.574, 18.373], [1.595, 6.148, 18.423], [4.783, 9.594, 20.748], [4.783, 6.122, 20.799], [4.782, 2.695, 20.774], [1.594, 9.593, 20.749], [1.595, 6.118, 20.792], [1.596, 2.699, 20.78], [3.19, 0.937, 20.759], [3.19, 7.851, 20.819], [3.188, 4.42, 20.829], [6.377, 0.936, 20.765], [6.376, 7.852, 20.82], [6.378, 4.419, 20.832]]}}], "notes_on_the_results": {"notes": ["the search could add or remove atoms at the chemical potentials given, as if from a reservoir, and the interface energy includes what that gained; had the two crystals been their only source, with pure elements left over, the same cells would give 2.22 J/m², or less if those elements reacted in turn"]}, "run_times": ["structure search with the learned potential PET-MAD, 2 runs (175 to 201 atoms): 1,055 to 1,073 s each on 16 vCPUs (AMD EPYC).", "r²SCAN relaxation in our DFT code (201 atoms): 439 s on 16 vCPUs (Intel Xeon).", "r²SCAN single point in our DFT code (201 atoms): 1,908 s on 16 vCPUs (Intel Xeon)."]}